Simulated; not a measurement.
{"formula": "AuZn11In", "space_group": "C2/m", "property": "relaxed structure and formation energy", "method": {"name": "r²SCAN", "program": "dft", "known_error": "On alloys and other crystals with few anions or none in our tests, it missed measured formation enthalpies by 0.05 eV per atom and volumes by 1.5% on average. Its competing phases and elements may have used any of our builds. Put on one zero, their energies agreed within 0.13 meV per atom in nine of ten, but about one magnetic run in fifty ended in another state."}, "notes": ["A learned potential took the relaxation's first steps, and DFT finished it. No distortion of lower symmetry was looked for, except any that an order of spins or orbitals brings, so the crystal may be unstable against one.", "The values with spin–orbit coupling rest on a further run, with no atom moved. All the others leave it out.", "The hull is built from a list of measured and predicted phases of these elements, in the same method. Most of those were relaxed by a learned potential and then loosely by DFT, which in a few left the potential's cell as it was.", "In our tests the cohesive energies of 22 transition metals missed by 0.4 eV per atom on average, and a compound carries its elements' errors in proportion.", "The states at the Fermi level are averaged over about 0.1 eV.", "A label such as Zn1 counts that element's sites, in the structure's order.", "The formation energy is relative to fcc Au, hcp Zn and tetragonal In.", "Our list of phases has no other structure of this formula, so none was compared."], "values": {"formation_energy_eV_per_atom": 0.018, "energy_above_hull_meV_per_atom": 82, "cohesive_energy_eV_per_atom": 1.67, "band_gap_eV": 0.0, "states_at_fermi_level_per_eV_per_atom": 0.28, "unenhanced_sommerfeld_coefficient_mJ_per_K2_per_mol_of_atoms": 0.66, "density_g_per_cm3": 8.24, "volume_Å3_per_atom": 15.99, "magnetic_order": "none", "formation_energy_with_spin_orbit_eV_per_atom": 0.015, "band_gap_with_spin_orbit_eV": 0.0, "states_at_fermi_level_with_spin_orbit_per_eV_per_atom": 0.28, "dimensions_of_bonding": 3, "is_polar": false, "nearest_neighbours_Å": {"Zn–Zn": 2.5, "Au–Zn": 2.55, "Zn–In": 3.17}, "neighbours": {"Au": "10 Zn (2 at 2.55, 4 at 2.58 and 4 at 2.93 Å) and 2 In at 3.44 Å [distorted icosahedron]", "Zn1": "2 Au at 2.55 Å, 8 Zn (4 at 2.71 and 4 at 2.74 Å) and 2 In at 3.24 Å [icosahedron]", "Zn2": "10 Zn at 2.50 to 2.74 Å", "Zn3": "9 Zn at 2.50 to 3.06 Å, 1 Au at 2.58 Å and 2 In at 3.17 and 3.37 Å", "Zn4": "11 Zn at 2.62 to 3.17 Å, 1 Au at 2.93 Å and 1 In at 3.23 Å", "In": "14 Zn at 3.17 to 3.37 Å and 2 Au at 3.44 Å"}, "lowest_mixture_of_other_formulas": [{"formula": "Zn", "share_of_atoms": 0.731}, {"formula": "AuZn3", "space_group": "Pm-3n", "share_of_atoms": 0.154, "formation_energy_eV_per_atom": -0.18, "structure_is_from": "the Materials Project"}, {"formula": "AuIn2", "space_group": "Fm-3m", "share_of_atoms": 0.115, "formation_energy_eV_per_atom": -0.312, "structure_is_from": "the Materials Project"}], "energy_above_that_mixture_meV_per_atom": 82}, "structure": {"cell": {"a": 5.107, "b": 13.213, "c": 6.485, "beta": 108.19}, "sites": [["Au", "2a", 0, 0, 0], ["Zn", "2b", 0, 0.5, 0], ["Zn", "4f", 0.25, 0.25, 0.5], ["Zn", "8j", 0.1127, 0.1158, 0.7189], ["Zn", "8j", 0.1529, 0.3211, 0.8562], ["In", "2d", 0, 0.5, 0.5]], "relaxed_in": "r²SCAN", "before_relaxation": {"source": "a calculated one from the Alexandria database", "space_group": "C2/m", "cell": {"a": 5.354, "b": 12.763, "c": 6.844, "beta": 110.94}, "sites": [["Au", "2a", 0, 0, 0], ["Zn", "2b", 0, 0.5, 0], ["Zn", "4f", 0.25, 0.25, 0.5], ["Zn", "8j", 0.1138, 0.1139, 0.7181], ["Zn", "8j", 0.1632, 0.3218, 0.8519], ["In", "2d", 0, 0.5, 0.5]]}}, "notes_on_the_results": {"notes": ["No lower state came from starting with parallel spins."]}, "run_times": {"relaxation_and_ground_state": ["The learned potential PET-MAD, first guess at the structure, which DFT may not use (13 atoms): 14 s on 4 vCPUs (AMD EPYC).", "r²SCAN single point, 2 runs (13 atoms): 13 s (48 k-points, spin-polarised) and 21 s (192 k-points, light settings) on 4 vCPUs (AMD EPYC).", "r²SCAN single point, 2 runs (13 atoms, 192 k-points, spin-polarised, light settings): 6 to 7 s each on 16 vCPUs (AMD EPYC).", "r²SCAN relaxation, 2 runs (13 atoms): 31 s (240 k-points, 13 steps) and 34 s (450 k-points, 9 steps) on 16 vCPUs (AMD EPYC).", "r²SCAN single point with band energies (13 atoms, 240 k-points, bands at 338 k-points): 28 s on 16 vCPUs (Intel Xeon).", "r²SCAN single point with density of states (13 atoms, 108 k-points, 864-point k-mesh for the density of states): 27 s on 16 vCPUs (Intel Xeon).", "r²SCAN+SOC single point with density of states (13 atoms, 108 k-points, 864-point k-mesh for the density of states): 54 s on 16 vCPUs (AMD EPYC).", "Together these used 53 vCPU-minutes."]}}